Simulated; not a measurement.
{"formula": "Sr3CaRhO6", "space_group": "R-3c", "property": "surface energy and band edges", "of": {"face": "(0 2 -2 1)", "terminations": ["O, with SrCaO (out of SrCaO2) at 0.63 Å and O at 1.03 Å beneath it as cut", "O (out of SrCaO2), with O at 0.39 Å and Sr at 0.90 Å beneath it as cut"]}, "method": {"name": "r²SCAN on a slab, with HSE06 for the band edges that are marked so", "program": "dft", "known_error": "Magnets with a gap are untested, and on ten faces of other crystals ionisation energies were on average 0.8 eV too low in r²SCAN and 0.4 eV off in HSE06, and up to 1.7 and 1.1 too low."}, "notes": ["The slab was started in the crystal's magnetic order, and no other was tried at the face.", "The band edges given are the crystal's own.", "The surface stress is rough: in our test on one face of a metal, it went from 0.8 to 1.9 N/m with the mesh and the thickness.", "The moments are sizes, for each element's outermost atoms, however deep those lie. Each is within a sphere whose radius is about 0.4 of its atom's shortest bond, so a change in that bond at the face changes the value by that alone.", "The cut isn't flat, but goes round some atoms.", "The cut breaks 25.3 Sr–O (2.52 to 2.77 Å), 2.5 Ca–O (2.34 Å) and 1.3 Rh–O (2.07 Å) bonds per nm², for the two new faces together.", "The slab's two sides differ, so its energy and stress are their means, and any pair of numbers is in the order of the terminations.", "The slab's atoms weren't shaken in DFT, so any distortion that orders the orbitals at the face may have been missed. In our tests with a U on six faces whose ions have a choice of orbitals, shaking lowered two surface energies, by 12 and 23%.", "The slab is bare and stoichiometric. A learned potential (PET-OMat) chose its cut and starting positions, from which r²SCAN relaxed it, with its middle held. A reconstruction may have been missed.", "The remaining notes are on the crystal's structure and ground state.", "r²SCAN can choose the wrong magnetic order, or give one to a crystal that really has none."], "caution": "Some of these results are doubtful; see the notes after them.", "values": {"mean_surface_energy_J_per_m2": 1.32, "ionisation_energy_eV": [3.42, 3.76], "electron_affinity_eV": [3.3, 3.64], "ionisation_energy_hse06_eV": [4.19, 5.35], "electron_affinity_hse06_eV": [2.68, 3.84], "work_function_eV": [3.37, 3.72], "mean_tensile_surface_stress_averaged_over_directions_N_per_m": 0.4, "outer_atoms_move_out_from_slab_middle_A": [{"O": -0.14}, {"O": -0.08}], "moment_within_spheres_of_topmost_atoms_μB": [{"Rh": 0.76}, {"Rh": 0.64}], "their_moment_within_spheres_in_the_crystal_μB": [{"Rh": 0.53}, {"Rh": 0.53}]}, "structure": {"cell": {"a": 9.716, "c": 11.435}, "sites": [["Sr", "18e", 0.3653, 0, 0.25], ["Ca", "6a", 0, 0, 0.25], ["Rh", "6b", 0, 0, 0], ["O", "36f", 0.0238, 0.1794, 0.395]], "relaxed_in": "r²SCAN", "starting_structure": "a calculated one from the Materials Cloud three-dimensional crystals database, as copied in the data set Massive Atomic Diversity", "slab": {"atoms": 110, "thickness_A": 19.7, "surface_cell": {"a": 9.43, "b": 9.48, "gamma": 62.0}}}, "ground_state": {"method": "r²SCAN", "program": "dft", "energy_above_hull_meV_per_atom": 0, "magnetic_order": "ferromagnetic"}, "notes_on_the_results": {"notes": ["The slab has next to no gap. That may be because its faces have states of their own or charge passes between them, but also because its d or f electrons have filled other orbitals than in the crystal, so all its values are doubtful.", "HSE06 was run on a mesh that is coarse for a slab with no gap, so its band edges are less sure.", "HSE06 changes the step in potential across the face by 0.6 eV, far more than usual, so its band edges are less sure.", "Another cut of this face gives 1.41 J/m², as the mean of its two sides.", "The remaining notes are on the crystal's structure and ground state.", "A distortion to a lower symmetry strains the crystal by up to 0.8% and shifts atoms by up to 0.04 Å, which is averaged out in the structure that is given.", "Without a U, the gap in r²SCAN of a compound with moments on an open d shell can be several times too narrow.", "The ground state leaves out spin–orbit coupling, which is strong on Rh, and can change or remove the moments, and with them the order and any gap."]}, "run_times": {"this_property": ["The learned potential PET-OMat, first guess at the structure, which DFT may not use (22 atoms): 13 s on 4 vCPUs (Intel Xeon).", "The learned potential PET-OMat, screening and relaxations of candidate slabs, 4 runs: from 61 s (at most 96 atoms, 1 face) to 4.2 min (at most 96 atoms, 10 faces) on 16 vCPUs (Intel Xeon), summing to 8.6 min.", "r²SCAN relaxation in a fixed cell, 9 runs (spin-polarised, cell with vacuum): from 3.1 min (66 atoms, 12 k-points, 7 steps) to 9.5 min (66 atoms, 36 k-points, 6 steps) on 16 vCPUs (AMD EPYC), summing to 44 min.", "r²SCAN relaxation in a fixed cell, 2 runs (110 atoms, 16 k-points, spin-polarised, cell with vacuum): 7.6 min (6 steps) and 9.6 min (8 steps) on 32 vCPUs (AMD EPYC).", "r²SCAN single point, 19 runs (spin-polarised): from 16 s (22 atoms, 81 k-points) to 14 min (66 atoms, 64 k-points, cell with vacuum) on 16 vCPUs (AMD EPYC), summing to 84 min.", "r²SCAN single point, 4 runs (110 atoms, 36 k-points, spin-polarised, cell with vacuum): 11 to 16 min each on 32 vCPUs (AMD EPYC), summing to 54 min.", "r²SCAN single point with band energies, 3 runs (spin-polarised): from 14 s (22 atoms, 54 k-points, bands at 1 k-point) to 11 min (66 atoms, 64 k-points, bands at 20 k-points, cell with vacuum) on 16 vCPUs (AMD EPYC), summing to 17 min.", "r²SCAN single point with band energies (22 atoms, 3×3×3 k-mesh, bands at 1 k-point, spin-polarised): 21 s on 4 vCPUs (AMD EPYC).", "r²SCAN single point with band energies, 2 runs (110 atoms, 36 k-points, bands at 14 k-points, spin-polarised, cell with vacuum): 14 min each on 32 vCPUs (AMD EPYC).", "HSE06 single point with band energies (22 atoms, 3×3×3 k-mesh, bands at 5 k-points, spin-polarised): 69 s on 16 vCPUs (AMD EPYC).", "HSE06 single point, unfinished (66 atoms, 6 k-points, spin-polarised, cell with vacuum): 5.0 h on 16 vCPUs (AMD EPYC).", "HSE06 single point, unfinished (66 atoms, 9 k-points, spin-polarised, cell with vacuum): 5.0 h on 32 vCPUs (AMD EPYC).", "HSE06 single point (44 atoms, 9 k-points, spin-polarised, cell with vacuum): 80 min on 16 vCPUs (AMD EPYC).", "HSE06 single point (66 atoms, 9 k-points, spin-polarised, cell with vacuum): 4.8 h on 32 vCPUs (AMD EPYC).", "Together these used 511 vCPU-hours.", "These runs were for 4 cuts of its faces together."]}}